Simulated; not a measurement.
{"formula": "Mn2VO6", "space_group": "P4_2/mnm", "property": "Raman spectrum", "method": {"name": "harmonic modes at Γ, from force constants by displacements in r²SCAN+U", "program": "The DFT code, with our own scripts for the modes and their symmetries", "known_error": "In our tests on 11 magnets with a gap, ten of them with a U, half of 62 measured Raman lines were met within 1.2%, and nine in ten within 3.8%."}, "notes": ["Only a few kinds of bond are examined in naming a mode's motion, so it may also stretch others.", "Scattering by magnons is left out.", "The remaining notes are on the crystal's structure and ground state.", "In our tests on oxides, the gap in r²SCAN with a U missed measured ones by 0.5 eV on average, and was about as often too wide as too narrow.", "r²SCAN+U can choose the wrong magnetic order, or give one to a crystal that really has none."], "caution": "The crystal's structure or ground state is in some doubt; see the notes after the results.", "structure": {"cell": {"a": 4.432, "c": 8.703}, "sites": [["Mn", "4e", 0, 0, 0.3331], ["V", "2a", 0, 0, 0], ["O", "4f", 0.305, 0.305, 0], ["O", "8j", 0.3051, 0.3051, 0.3328]], "relaxed_in": "r²SCAN+U (U = 1.7 eV on Mn and 1 eV on V)", "starting_structure": "a calculated one from the Alexandria database"}, "values": {"lines_allowed_by_symmetry": 16, "strongest_line_cm-1": null, "strongest_line_percent_of_area": null, "strongest_line_efficiency_1e-9_per_cm_per_sr": null, "total_efficiency_1e-9_per_cm_per_sr": null, "lines": [{"frequency_cm-1": 144, "symmetry": "B1g", "kinetic_energy_and_motion": "O 100%"}, {"frequency_cm-1": 194, "symmetry": "Eg", "kinetic_energy_and_motion": "Mn 82%, O 18%"}, {"frequency_cm-1": 319, "symmetry": "Eg", "kinetic_energy_and_motion": "O 50%, Mn 50%"}, {"frequency_cm-1": 340, "symmetry": "B2g", "kinetic_energy_and_motion": "Mn 66%, O 34%"}, {"frequency_cm-1": 350, "symmetry": "Eg", "kinetic_energy_and_motion": "Mn 54%, O 46%"}, {"frequency_cm-1": 385, "symmetry": "B1g", "kinetic_energy_and_motion": "O 100%"}, {"frequency_cm-1": 408, "symmetry": "A1g", "kinetic_energy_and_motion": "Mn 98%"}, {"frequency_cm-1": 490, "symmetry": "Eg", "kinetic_energy_and_motion": "O 89%; stretches Mn–O"}, {"frequency_cm-1": 518, "symmetry": "Eg", "kinetic_energy_and_motion": "O 100%; stretches Mn–O"}, {"frequency_cm-1": 556, "symmetry": "A1g", "kinetic_energy_and_motion": "O 99%; stretches Mn–O and V–O"}, {"frequency_cm-1": 570, "symmetry": "Eg", "kinetic_energy_and_motion": "O 98%; stretches Mn–O"}, {"frequency_cm-1": 589, "symmetry": "B2g", "kinetic_energy_and_motion": "O 85%, Mn 15%; stretches V–O"}, {"frequency_cm-1": 647, "symmetry": "A1g", "kinetic_energy_and_motion": "O 99%; stretches Mn–O"}, {"frequency_cm-1": 672, "symmetry": "B2g", "kinetic_energy_and_motion": "O 82%, Mn 18%; stretches Mn–O"}, {"frequency_cm-1": 715, "symmetry": "A1g", "kinetic_energy_and_motion": "O 100%; stretches V–O and Mn–O"}, {"frequency_cm-1": 759, "symmetry": "B2g", "kinetic_energy_and_motion": "O 100%; stretches Mn–O and V–O"}], "optical_modes_by_where_symmetry_allows_them": {"Raman": "4A1g + 2B1g + 4B2g + 6Eg", "infrared": "4A2u + 8Eu", "neither Raman nor infrared": "A1u + 2A2g + 5B1u + B2u"}}, "ground_state": {"method": "r²SCAN+U", "program": "dft", "energy_above_hull_meV_per_atom": 16, "magnetic_order": "ferromagnetic"}, "notes_on_the_results": {"notes": ["The lines' areas aren't calculated. The DFT code gives a magnet's only in a GGA, and in PBEsol without a U this one has no gap, or almost none.", "A separate calculation of its harmonic spectrum, by frozen waves, found no imaginary mode at its own wavevectors.", "The remaining notes are on the crystal's structure and ground state.", "The gap depends on the magnetic order: on the k-points of the final runs in r²SCAN+U, an order with opposed spins at +15.6 meV per Mn or V atom has a gap about 0.4 eV wider than the given order's."]}, "run_times": {"this_property": ["r²SCAN+U finite-difference Γ-point phonons with their ground state (18 atoms, 216 k-points, spin-polarised): 5.8 min on 16 vCPUs (AMD EPYC).", "PBEsol single point (18 atoms, 75 k-points, spin-polarised): 12 s on 4 vCPUs (Intel Xeon).", "Together these used 94 vCPU-minutes."]}}